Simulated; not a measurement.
{"formula": "Ca2MgPd2", "space_group": "Immm", "property": "phonon-limited electrical resistivity", "method": {"name": "Harmonic phonons and their coupling to the electrons by linear response in r²SCAN, without spin–orbit coupling, and then the Boltzmann equation, whose result our own script scales to the converged plasma energy", "program": "dft", "known_error": "In our tests it gave 0.35 to 1.6 times the measured resistivities of 37 compounds, and typically 0.85 times."}, "notes": ["The mesh of phonons stands for a supercell 12 Å wide. The electrons' smearing of 0.4 eV, with which the phonons were calculated, can hide a weak charge-density wave. For the sums over the Fermi surface, the phonons and their coupling were interpolated onto a much denser mesh.", "The resistivity that is given without an axis is the inverse of the conductivity's mean over directions, the mean free path is a mean too, and the plasma energy a root mean square.", "Spin fluctuations are left out, and if they are strong here they would add to the resistivity.", "In our tests on 20 superconductors, λ in r²SCAN was typically 1.5 times the value inferred from experiment."], "caution": "Some of these results are doubtful; see the notes after them.", "values": {"resistivity_300K_microohm_cm": 7.3, "resistivity_by_axis_300K_microohm_cm": {"a": 6.2, "b": 7.2, "c": 9.0}, "resistivity_rise_300K_percent_per_K": 0.36, "resistivity_77K_microohm_cm": 1.3, "resistivity_of_8nm_wire_along_best_of_three_axes_300K_microohm_cm": 18, "current_weighted_mean_free_path_300K_nm": 21, "drude_lifetime_300K_fs": 26, "electronic_thermal_conductivity_by_wiedemann_franz_300K_W_per_m_K": 100, "plasma_energy_eV": 5.1, "plasma_energy_by_axis_eV": {"a": 5.5, "b": 5.3, "c": 4.6}, "root_mean_square_fermi_speed_1e6_m_per_s": 0.74, "states_of_both_spins_at_fermi_level_per_eV_per_atom": 0.41, "electron_phonon_coupling_lambda": 0.17, "transport_electron_phonon_coupling": 0.17, "phonon_energy_below_which_half_of_the_transport_coupling_lies_meV": 14, "phonon_energy_below_which_half_of_the_resistivity_at_77K_lies_meV": 11}, "structure": {"cell": {"a": 4.31, "b": 5.911, "c": 8.889}, "sites": [["Ca", "4i", 0, 0, 0.3003], ["Mg", "2b", 0, 0.5, 0.5], ["Pd", "4g", 0, 0.2654, 0]], "relaxed_in": "r²SCAN", "starting_structure": "a calculated one from the Materials Project"}, "ground_state": {"method": "r²SCAN", "program": "dft", "energy_above_hull_meV_per_atom": 0, "magnetic_order": "none"}, "notes_on_the_results": {"notes": ["In μΩ cm, the resistivity is 1207 times the transport coupling, λ_tr, over the square of the plasma energy in eV, times 0.97 for how fully 300 K excites the phonons, and times 0.99 for the rest: the current favours the states that scatter least, and the bands change within kT of the Fermi level. The rise with temperature and the value at 77 K are by Ziman's formula, which at 77 K lay 10 to 80% above the full Boltzmann equation in our tests.", "The wire is a square one along a, the best of three directions at right angles, whose walls scatter every electron diffusely. Wires in other directions may differ: in our two tests on cubic metals, they gave up to 7% more in NiAl, and about twice as much in ReO₃.", "The mean free path isn't scaled to the converged plasma energy, and its convergence with the mesh for the Fermi surface wasn't checked. With an eighth of the points on the mesh for the Fermi surface, the resistivity comes out within 1%, and the wire's differs by 4%. The full mesh's density of states is within 3% of the converged one. The phonons' own mesh wasn't refined. At q = (0, 0.5, 0.5) and q = (0.5, 0, 0.5) in the reciprocal axes of the cell that is given, where a distortion would double the primitive cell, the phonons are merely interpolated, so an instability there could be missed."]}, "run_times": {"this_property": ["r²SCAN single point, 2 runs (5 atoms): 8 s (96 k-points) and 14 s (864 k-points) on 4 vCPUs (AMD EPYC).", "r²SCAN relaxation (5 atoms, 432 k-points, 2 steps): 7 s on 4 vCPUs (AMD EPYC).", "r²SCAN DFPT electron–phonon coupling with its ground state, Boltzmann resistivity and Eliashberg equations (5 atoms, 432 k-points, 16-point q-mesh, 8,192-point fine k- and q-mesh): 75 min on 60 vCPUs (Intel Xeon).", "Together these used 75 vCPU-hours."]}}